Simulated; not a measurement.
{"formula": "Mg2Ga2Se5", "space_group": "P-3m1", "property": "Bader charges", "method": {"name": "r²SCAN+rVV10, with Bader's analysis of the density", "program": "our DFT code", "known_error": "In our tests on over 100 crystals, our DFT code's and VASP's mean charges of an element differed by 0.01 e in the median, and by about 0.3 e at most, in perchlorates, where our DFT code's match a calculation with all the electrons."}, "notes": ["Sites are numbered by element in the order of the structure's list, and are given only where an element's atoms differ by 0.05 e or more.", "A Bader charge is not an oxidation state: in a salt it's usually smaller, and in an alloy it also counts how the atoms share the space.", "Our own script averages the atoms' charges, and gives any maximum of the density on a bond between two like atoms of a non-metal or metalloid to those atoms."], "caution": "The crystal's structure or ground state is in some doubt; see the notes after the results.", "structure": {"cell": {"a": 3.881, "c": 16.001}, "sites": [["Mg", "2d", "1/3", "2/3", 0.0995], ["Ga", "2d", "1/3", "2/3", 0.6696], ["Se", "1a", 0, 0, 0], ["Se", "2d", "1/3", "2/3", 0.3978], ["Se", "2d", "1/3", "2/3", 0.8137]], "relaxed_in": "r²SCAN+rVV10", "starting_structure": "a calculated one, made by putting other elements into a structure from the Materials Project or the Crystallography Open Database and relaxing it with the learned potential PET-OMat"}, "values": {"mean_charges_e": {"Mg": 1.68, "Ga": 1.08, "Se": -1.1}, "charges_of_unlike_sites_e": {"Se1": -1.64, "Se2": -0.73, "Se3": -1.21}, "mean_basin_volumes_Å3": {"Mg": 5.9, "Ga": 14.8, "Se": 33.5}}, "ground_state": {"method": "r²SCAN+rVV10", "program": "our DFT code", "energy_above_hull_meV_per_atom": 8, "magnetic_order": "none"}, "notes_on_the_results": {"notes": ["The remaining notes are on the crystal's structure and ground state.", "At its size, the gap in r²SCAN+rVV10 is typically 20 to 40% too narrow, by our tests, and can be under half the real one."]}, "run_times": {"this_property": ["Our DFT code, r²SCAN+rVV10 single point with Bader charges (9 atoms, 225 k-points): 17 s on 4 vCPUs (AMD EPYC)."]}}